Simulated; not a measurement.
{"fragment": "AlHF", "formula": "AlHF", "face": "Rh(111)", "about": "Part of a network of reactions for the thermal atomic layer deposition of Rh on itself. The slab was cut from the crystal at rev-vdW-DF2's lattice (a = 3.811 Å), and is 6.6 Å thick, with its lowest 50% of atoms held. In rev-vdW-DF2's tests of this slab with Cl, CO and an adatom, a finer k-mesh than the energies' moved an energy of adsorption by up to 0.01 eV (0.6%), a wider cell (where the site was the same) by 0.04 eV (2.1%), and more held layers by 0.06 eV (3.0%), where the percentages are of those energies' mean size. The clean slab has no moment in rev-vdW-DF2, but r²SCAN+rVV10 has a magnetic state that is 3 meV an atom lower, which isn't used.", "method": "Plane-wave PAW DFT. rev-vdW-DF2 made the structures and vibrations, from starts that learned potentials proposed, and r²SCAN+rVV10, optB88-vdW and RPBE are single points on those structures. optB88-vdW is close kin to rev-vdW-DF2, so their agreement shows little, and RPBE has no dispersion, so it binds large fragments too weakly. A star marks what is adsorbed. Each fragment is alone in its cell on a clean face, where a film that grows is crowded and rough. Energies are electronic, with no zero-point energy unless they say so. The slab is Rh64, with its lowest 32 atoms held, in a cell of 1.01 nm² by 22.5 Å, with a dipole correction. Its k-mesh is 2×2 shifted for structures and 3×3 shifted for energies, which are extrapolated from a Gaussian smearing of 0.2 eV. Each energy had a search for lower electronic states. rev-vdW-DF2's also tested for a magnet, and the other methods have spin only where it found one. Free molecules and solids were relaxed in rev-vdW-DF2 too, in cells and meshes of their own, and each method has one cutoff for them and the slab. Atoms count as bonded within 1.22 times the sum of their covalent radii plus 0.1 Å, and hollows of different stacking aren't told apart. Wavenumbers are with the slab held still, so by the reduced mass the stretch of a bond to one of its atoms is too low, by up to about half where that atom is much the lighter.", "search": "The learned potential PET-MAD relaxed 40 starts, which were made by docking it at random sites. It then tried 16 changes to the lowest. Another learned potential relaxed 96 more starts. DFT relaxed 4 of the proposed structures. Its state came from none of those searches' starts, but from a second search or a saddle's descent.", "known_errors": ["Against 9 binding energies of H, O and small molecules on Ru, Rh and Ir, derived from measurements, the mean absolute error was 0.33 eV (29% of the mean size) in rev-vdW-DF2, 0.49 (43%) in r²SCAN+rVV10, 0.33 (29%) in optB88-vdW and 0.29 (25%) in RPBE. In rev-vdW-DF2, all of them were too strong. RPBE's error is mostly that of NH₃ and two alkanes, which it binds too weakly or not at all. In rev-vdW-DF2, 7 differences between them of over 0.2 eV (0.61 on average) were 25% off, and 100% had the right sign. So rev-vdW-DF2 missed our pass mark (0.2 eV and 25%, with differences under 50% off and 85% right in sign). Trends between faces are barely tested. No measured case had a halogen, a precursor or a large ligand, or was on Mo or a compound.", "In all 26 whole reactions that were checked against tabulated enthalpies (of metal halides, carbonyls and RuO₄), all four methods put the way from the gaseous precursor to the film too far uphill, by a mean 1.6 to 1.9 eV a molecule (47% to 57% of the mean size). Their spread doesn't show this error, and how it's shared among the steps is unknown.", "A random 75 early fragments were searched again, about three times as hard and from another seed. In rev-vdW-DF2 that found a state over 0.1 eV lower (3% of a mean formation energy) in 6 of them, by at most 0.8 eV. The larger ones among them had had about 50 to 65 starts on PET-MAD, where later ones have 112."], "first_starts_that_became_something_else_on_PET-MAD": {"AlF* + H*": 34}, "formation_energy_eV": {"reaction": "Al(solid) + HF(g) → AlHF*", "rev-vdW-DF2": -3.56, "r²SCAN+rVV10": -3.84, "optB88-vdW": -3.68, "RPBE": -3.04, "range": "0.80 eV, 23% of their mean size (0.28 eV without RPBE)", "signs": "agree"}, "in_rev-vdW-DF2": {"bonded": "Al to 3 Rh; H to 1 Rh", "bonds_to_the_slab_Å": {"Al1–Rh(s)": [2.43, 2.46, 2.47], "H3–Rh(s)": [1.61]}, "own_bonds_Å": {"Al1–F2": 1.66}, "bader_charge_e": 1.04, "bader_charges_e": {"Al1": 2.09, "F2": -0.87, "H3": -0.18}, "work_function_eV": {"clean": 5.43, "with_it": 5.84}, "d_band_centre_of_the_bonded_atoms_when_clean_eV": -1.77, "largest_move_of_a_slab_atom_Å": 0.14, "wavenumbers_cm-1": "78 86 158 194 251 280 444 837 1868", "poses_and_their_eV_above_it_on_the_structures_mesh": [["Al to 3 Rh; H to 1 Rh", 0.0], ["Al to 3 Rh; H to 1 Rh", 0.04], ["Al to 3 Rh", 1.21]], "structure_Å": "Al1 0.00 0.00 1.91; F2 0.08 0.05 3.56; H3 -1.83 -0.99 1.67; Rh(s) -0.03 1.60 0.03; Rh(s) 1.37 -0.81 0.03; Rh(s) -1.43 -0.81 0.12"}, "notes_on_the_results": {"doubts": ["It is 1.21 eV higher in rev-vdW-DF2 in the lowest pose found with no bond past the usual limit."]}, "run_times": ["a search for a fragment's poses with the learned potential PET-MAD (67 atoms): 133 s on 16 vCPUs (AMD EPYC).", "relaxations with a learned potential, and not DFT (67 atoms): 14 s on one shared H100.", "rev-vdW-DF2 relaxation of a slab, 5 runs (64 to 67 atoms): 27 to 161 s each on 16 vCPUs (AMD EPYC, Intel Xeon).", "rev-vdW-DF2 single point on a slab, with a search for lower electronic states, 3 runs (64 to 67 atoms): 21 to 823 s each on 16 vCPUs (AMD EPYC, Intel Xeon).", "r²SCAN+rVV10 single point on a slab, with a search for lower electronic states, 2 runs (64 to 67 atoms): 103 to 204 s each on 16 vCPUs (AMD EPYC, Intel Xeon).", "optB88-vdW single point on a slab, with a search for lower electronic states, 2 runs (64 to 67 atoms): 43 s each on 16 vCPUs (AMD EPYC).", "RPBE single point on a slab, with a search for lower electronic states, 2 runs (64 to 67 atoms): 26 to 46 s each on 16 vCPUs (AMD EPYC, Intel Xeon).", "rev-vdW-DF2 force constants of an adsorbate by finite differences in the DFT code (67 atoms): 285 s on 16 vCPUs (Intel Xeon)."]}